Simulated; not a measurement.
{"formula": "La2AgZn", "space_group": "Fm-3m", "property": "Bader charges", "method": {"name": "r²SCAN, with Bader's analysis of the density", "program": "our DFT code", "known_error": "In our tests on over 100 crystals, our DFT code's and VASP's mean charges of an element differed by 0.01 e in the median, and by about 0.3 e at most, in perchlorates, where our DFT code's match a calculation with all the electrons."}, "notes": ["A Bader charge is not an oxidation state: in a salt it's usually smaller, and in an alloy it also counts how the atoms share the space.", "Our own script averages the atoms' charges, and gives any maximum of the density on a bond between two like atoms of a non-metal or metalloid to those atoms.", "Electrons between the atoms, as in an electride, count as an atom's unless the density has a maximum there."], "caution": "The crystal's structure or ground state is in some doubt; see the notes after the results.", "values": {"mean_charges_e": {"La": 1.24, "Ag": -1.32, "Zn": -1.16}, "mean_basin_volumes_Å3": {"La": 25.4, "Ag": 30.3, "Zn": 28.0}}, "structure": {"cell": {"a": 7.586}, "sites": [["La", "8c", 0.25, 0.25, 0.25], ["Ag", "4a", 0, 0, 0], ["Zn", "4b", 0.5, 0.5, 0.5]], "relaxed_in": "r²SCAN", "starting_structure": "a calculated one from the Materials Project"}, "ground_state": {"method": "r²SCAN", "program": "our DFT code", "energy_above_hull_meV_per_atom": 19, "magnetic_order": "none", "kind_of_order_is_decided_in_this_method": false}, "notes_on_the_results": {"notes": ["The remaining notes are on the crystal's structure and ground state.", "Another structure of this formula, one built by analogy with a form of Tb₂AgZn, in space group P4/mmm, lies 16 meV per atom below the crystal.", "The magnetic order is undecided, since the lowest states are too close to rank with confidence."]}, "run_times": {"this_property": ["Our DFT code, r²SCAN single point with Bader charges (4 atoms, 2,000 k-points): 11 s on 4 vCPUs (AMD EPYC)."]}}